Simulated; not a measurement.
{"material": "amorphous Al₆₁Si₂₃Y₁₆ oxide", "family": "amorphous high-κ oxides", "design": {"base": "Al", "second": "Si", "second_percent": 23, "third": "Y", "third_percent": 16, "fourth": null, "fourth_percent": 0, "nitrogen": 0}, "nominal_atomic_percent": {"Al": 23.33, "O": 61.76, "Si": 8.8, "Y": 6.12}, "method": "One cell of this glass, which learned potentials quenched from the melt and DFT then relaxed. One cell's values scatter about the glass's. Springs kept the hot anions from pairing. So fast a quench leaves more disorder than a real glass has, and the composition may really crystallise or unmix. VASP then calculated the cells in r²SCAN+rVV10 at one k-point, without spin. A cell counts as relaxed if no force is over 0.15 eV/Å. A learned potential proposes how the ions follow a strain or a field, and directions in which it slides are pinned. That can leave one cell's modulus a fifth too high. The moduli are Voigt's averages, an upper bound. Neighbours are counted within 1.32 times the cation's usual distance to its three nearest anions, and their means are over the cations. The mean bond length averages each kind of bond's median. The formation energy is from the elements' crystals and molecules, whose runs had their own cutoff and k-meshes, with no correction. The electrons' responses are plain r²SCAN's. The spectrum is of independent electrons on a finer mesh, with the empty bands raised by HSE06's shift. Tauc's line is fitted where α is 30,000 to 200,000 per cm, and no gap is given where it ends well below the cells' lowest transitions. The index is at 633 nm, from ε∞ in a finite field, with that spectrum's dispersion.", "check_against_measurements": {"summary": "Against measurements on dense films and bulk glasses of oxides and oxynitrides, this method's mean error, and its root-mean-square error in a change, were: density 1% low and 5% (45 cases); Young's modulus 18% low and 21% (29 cases); index 1% high and 3% (34 cases); dielectric constant κ 3% low and 37% (76 cases); Tauc gap 13% low and 23% (31 cases, and 1 with no value). Over amorphous materials of all sorts, they were 1% high and 2% for 50 bond lengths, and 1% high and 13% for 53 coordination numbers. No formation energy or thermal conductivity was compared.", "properties": {"density": {"bar": "met", "least_change_taken_as_resolved": "12%"}, "Young's modulus": {"bar": "missed, with an error in a change of 21% (23% among films), against a bar of 11% and 64% for predicting no change", "least_change_taken_as_resolved": "26%"}, "refractive index": {"bar": "missed, with an error in a change of 4.1% among films, against a bar of 3.5% and 19% for predicting no change", "least_change_taken_as_resolved": "7%"}, "dielectric constant κ": {"bar": "missed, with an error in a change of 37% (45% among films), against a bar of 15% and 90% for predicting no change", "least_change_taken_as_resolved": "57%"}, "Tauc gap": {"bar": "missed, with an error in a change of 23%, against a bar of 9% and 39% for predicting no change", "least_change_taken_as_resolved": "26%"}, "mean bond length": {"bar": "missed, with an error in a change of 2.7% among films, against a bar of 2% and 22% for predicting no change", "least_change_taken_as_resolved": "4%"}, "mean coordination number": {"bar": "missed, with an error in a change of 13% (15% among films), against a bar of 10% and 69% for predicting no change", "least_change_taken_as_resolved": "17%"}}}, "atoms_in_the_cell": {"Al": 23, "O": 63, "Si": 9, "Y": 7}, "density_g_per_cm3": 3.231, "youngs_modulus_gpa": 114.649, "mean_coordination": 4.692, "mean_bond_length_angstrom": 1.899, "formation_energy_ev_per_atom": -3.235, "static_dielectric_constant": 7.435, "refractive_index": 1.668, "tauc_gap_ev": 5.698, "bulk_modulus_gpa": 83.481, "shear_modulus_gpa": 45.098, "electronic_dielectric_constant": 2.737, "hse06_gap_between_levels_at_gamma_ev": 5.081, "failures": [], "structure_from_the_learned_potential": {"cubic_cell_side_angstrom": 10.887, "positions_angstrom": {"Al": [[4.766, 5.54, 2.811], [2.86, 8.099, 2.664], [3.054, 7.915, 9.536], [10.117, 10.88, 9.075], [0.394, 5.987, 4.751], [0.488, 10.078, 3.688], [4.432, 10.595, 8.42], [5.12, 1.117, 10.562], [2.345, 5.837, 0.54], [5.599, 9.353, 1.261], [3.815, 5.095, 9.13], [7.022, 6.778, 0.865], [7.555, 7.246, 6.012], [7.695, 3.804, 10.741], [1.093, 1.649, 2.048], [5.823, 8.112, 3.999], [4.683, 2.811, 7.946], [4.582, 7.718, 7.04], [3.005, 3.259, 0.832], [8.423, 8.392, 2.826], [2.103, 4.027, 3.299], [2.752, 1.634, 4.163], [9.692, 10.72, 1.265]], "O": [[6.305, 5.753, 2.109], [1.761, 0.231, 1.099], [9.322, 3.683, 0.711], [5.94, 0.538, 9.112], [9.743, 3.613, 6.968], [6.042, 2.639, 6.862], [3.689, 6.524, 10.39], [8.163, 3.215, 4.94], [5.603, 0.348, 1.239], [2.442, 3.197, 4.871], [4.808, 4.522, 4.261], [6.127, 8.127, 0.174], [7.242, 7.63, 7.917], [3.264, 4.791, 1.866], [6.689, 8.961, 2.596], [6.706, 2.359, 0.239], [8.132, 3.725, 9.016], [8.04, 0.141, 1.023], [3.711, 1.318, 8.032], [1.815, 9.018, 3.63], [10.232, 1.267, 2.058], [8.771, 9.922, 8.283], [9.947, 4.851, 4.607], [0.76, 0.638, 8.678], [9.114, 8.078, 6.591], [1.902, 6.95, 8.623], [3.029, 7.356, 6.253], [0.56, 3.42, 2.761], [10.746, 3.502, 9.365], [5.27, 10.339, 6.827], [7.938, 5.505, 6.375], [4.293, 1.134, 4.793], [5.781, 7.478, 5.76], [7.25, 2.124, 2.737], [1.96, 8.941, 10.45], [10.323, 10.07, 5.118], [2.639, 4.37, 10.309], [4.074, 8.797, 8.381], [7.721, 7.693, 4.314], [4.351, 7.22, 3.234], [0.968, 5.884, 6.431], [6.753, 0.54, 5.169], [9.957, 9.442, 2.492], [3.213, 3.888, 7.748], [4.864, 9.539, 4.348], [1.131, 2.753, 0.471], [10.202, 10.047, 10.643], [1.834, 7.205, 1.517], [1.907, 5.613, 4.009], [4.694, 6.117, 7.839], [9.592, 7.545, 9.309], [5.278, 3.986, 9.174], [3.865, 10.628, 10.229], [3.813, 2.204, 10.674], [1.295, 0.792, 3.715], [3.755, 9.28, 1.506], [8.677, 7.351, 1.423], [7.277, 5.487, 10.572], [10.536, 7.526, 4.545], [0.708, 8.539, 6.853], [0.471, 5.43, 0.332], [9.133, 1.47, 8.519], [2.852, 2.398, 2.455]], "Si": [[1.615, 7.224, 7.08], [2.744, 10.08, 0.417], [8.707, 8.297, 8.243], [6.996, 1.242, 1.432], [10.864, 3.913, 0.098], [9.473, 3.045, 8.446], [8.933, 4.355, 5.771], [5.265, 10.76, 5.247], [10.428, 8.613, 5.724]], "Y": [[2.001, 2.23, 9.085], [3.248, 5.045, 5.828], [10.653, 7.811, 0.336], [6.075, 2.692, 4.632], [9.367, 3.089, 3.0], [6.765, 5.469, 8.46], [7.238, 0.697, 7.386]]}}, "structure_relaxed_by_dft": {"cubic_cell_side_angstrom": 10.876, "positions_angstrom": {"Al": [[4.757, 5.533, 2.8], [2.858, 8.095, 2.667], [3.054, 7.91, 9.531], [10.11, 10.86, 9.064], [0.396, 5.985, 4.746], [0.478, 10.073, 3.689], [4.438, 10.581, 8.409], [5.125, 1.119, 10.551], [2.34, 5.831, 0.54], [5.592, 9.346, 1.263], [3.81, 5.085, 9.129], [7.02, 6.773, 0.846], [7.539, 7.232, 6.005], [7.676, 3.806, 10.726], [1.093, 1.653, 2.047], [5.825, 8.098, 3.993], [4.683, 2.804, 7.951], [4.57, 7.704, 7.028], [3.001, 3.255, 0.831], [8.418, 8.375, 2.826], [2.105, 4.025, 3.306], [2.749, 1.631, 4.166], [9.681, 10.703, 1.259]], "O": [[6.292, 5.728, 2.076], [1.769, 0.243, 1.099], [9.305, 3.668, 0.701], [5.944, 0.555, 9.095], [9.746, 3.606, 6.953], [6.033, 2.66, 6.853], [3.69, 6.517, 10.378], [8.148, 3.209, 4.938], [5.599, 0.346, 1.246], [2.439, 3.192, 4.879], [4.793, 4.522, 4.252], [6.124, 8.129, 0.168], [7.22, 7.615, 7.909], [3.255, 4.787, 1.868], [6.691, 8.952, 2.589], [6.688, 2.362, 0.238], [8.124, 3.713, 9.003], [8.035, 0.152, 0.999], [3.709, 1.311, 8.022], [1.805, 9.013, 3.627], [10.225, 1.261, 2.05], [8.755, 9.916, 8.28], [9.939, 4.851, 4.596], [0.772, 0.616, 8.677], [9.087, 8.079, 6.584], [1.893, 6.944, 8.631], [3.009, 7.353, 6.252], [0.56, 3.419, 2.759], [10.744, 3.503, 9.353], [5.273, 10.334, 6.82], [7.935, 5.497, 6.367], [4.296, 1.135, 4.786], [5.766, 7.463, 5.75], [7.237, 2.128, 2.739], [1.963, 8.943, 10.437], [10.304, 10.072, 5.121], [2.631, 4.368, 10.303], [4.062, 8.789, 8.365], [7.711, 7.677, 4.307], [4.352, 7.213, 3.222], [0.948, 5.878, 6.432], [6.762, 0.544, 5.166], [9.934, 9.441, 2.506], [3.21, 3.881, 7.75], [4.876, 9.531, 4.336], [1.126, 2.748, 0.476], [10.197, 10.026, 10.63], [1.837, 7.202, 1.514], [1.913, 5.613, 4.009], [4.675, 6.103, 7.825], [9.588, 7.53, 9.287], [5.275, 3.98, 9.182], [3.885, 10.607, 10.221], [3.813, 2.196, 10.673], [1.292, 0.793, 3.711], [3.754, 9.273, 1.514], [8.672, 7.334, 1.422], [7.286, 5.495, 10.536], [10.521, 7.522, 4.547], [0.688, 8.532, 6.866], [0.469, 5.425, 0.338], [9.145, 1.465, 8.506], [2.848, 2.402, 2.462]], "Si": [[1.598, 7.215, 7.087], [2.751, 10.077, 0.42], [8.684, 8.289, 8.236], [6.989, 1.244, 1.431], [10.846, 3.907, 0.1], [9.47, 3.046, 8.434], [8.928, 4.35, 5.761], [5.27, 10.752, 5.238], [10.407, 8.61, 5.727]], "Y": [[1.995, 2.213, 9.076], [3.243, 5.037, 5.838], [10.651, 7.795, 0.315], [6.064, 2.701, 4.626], [9.36, 3.078, 3.008], [6.75, 5.445, 8.427], [7.244, 0.715, 7.373]]}}, "run_times": ["melt and quench on the learned potential PET-MAD-S 1.6 (with VASP's single points, to correct its pressure), 6 runs (102 atoms): 3,258 to 3,677 s each on 4 vCPUs (Intel Xeon).", "r²SCAN+rVV10 relaxation in VASP, 6 runs (102 atoms): 226 to 621 s each on 16 vCPUs (AMD EPYC, Intel Xeon).", "r²SCAN response to a field in VASP, 4 runs (102 atoms): 837 to 2,421 s each on 16 vCPUs (AMD EPYC).", "r²SCAN+rVV10 force constants in VASP, 4 runs (102 atoms): 385 to 731 s each on 16 vCPUs (AMD EPYC, Intel Xeon).", "r²SCAN+rVV10 elastic constants in VASP, 6 runs (102 atoms): 620 to 1,305 s each on 16 vCPUs (AMD EPYC, Intel Xeon).", "HSE06 levels in VASP, 4 runs (102 atoms): 115 to 212 s each on 16 vCPUs (AMD EPYC, Intel Xeon).", "r²SCAN optical spectrum in VASP, 4 runs (102 atoms): 617 to 811 s each on 16 vCPUs (AMD EPYC)."]}